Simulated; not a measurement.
{"formula": "Tl3La3US8", "space_group": "R-3m", "property": "orbital make-up of the electronic states", "method": {"name": "r²SCAN+rVV10, with Löwdin's projections of the states", "program": "our DFT code", "known_error": "In our tests on 61 crystals, our DFT code and VASP agreed within 0.05 eV on a centre and 1 point on a share nine times in ten, but another choice of orbitals often changes a share by 10 to 60% of itself, and typically moves a centre by 0.1 eV, or by 0.3 for an early metal's d and 0.7 for a metal's p."}, "notes": ["Our DFT code projects the states on free atoms' orbitals, made orthogonal by Löwdin's method, and our own script averages over energy, so counts and shares are approximate.", "A shell's centre is the mean energy of the middle 80% of its filled states, over all its element's atoms, and its marks are the means around their 10% and 90% points. Its count includes its share of the bonds, so a formally empty shell has one too.", "Energies are from the valence-band top, and states are counted down to −12 eV, or −17 for Tl 6s, Tl 6p, La 5d, U 6d and S 3p. A shell may have gaps between its marks, so its centre is a mean and needn't be a level. Weight in a distant band can pull a mark far out, and the centre too.", "In reality the 5f states of U are much changed by spin–orbit coupling and by correlation, which are left out, so their figures are only a rough guide.", "The shares of the highest filled and the lowest empty state are means over any states that are degenerate with them. Those within 0.3 eV can differ, since a flatter band nearby can outweigh that state.", "The rest of the states lies in shells that aren't named, such as most elements' outer s, or in no orbital, as between the atoms. Most metals' empty p shells aren't projected on, so their neighbours' counts and shares take in part of that weight.", "The d shells of La and U are wide enough to take in part of the neighbours' states, so their weight in the filled states can be too high.", "The f shell of La is empty in the free atom, so its count is mixed in from other states, and its weight in the filled states depends much on the projection.", "These states are calculated without spin–orbit coupling, which would split Tl 6p.", "The remaining notes are on the crystal's structure and ground state.", "A partly filled 5f shell has several states in r²SCAN, and a calculation can end in one that is up to 0.1 eV per atom above the lowest, with another gap and another ranking of the magnetic orders.", "The ground state's moments on uranium are the spins alone, without the orbital moments that spin–orbit coupling brings. The real moments on uranium, and their order, may be quite different, or they may vanish.", "r²SCAN puts the filled 5f levels of uranium too high and the empty ones too low, so the real gap may be much wider than r²SCAN's.", "With spin–orbit coupling a gap in r²SCAN+rVV10 is usually too narrow, so it needn't be nearer the real one than the gap without.", "r²SCAN+rVV10 can choose the wrong magnetic order, or give one to a crystal that really has none."], "caution": "The crystal's structure or ground state is in some doubt; see the notes after the results.", "values": {"filled_shells": {"Tl 6s": {"electrons_per_atom": 1.9, "centre_eV": -4.66, "lower_mark_eV": -5.9, "upper_mark_eV": -1.4}, "Tl 6p": {"electrons_per_atom": 0.9, "centre_eV": null, "lower_mark_eV": null, "upper_mark_eV": -2.2}, "La 5d": {"electrons_per_atom": 1.7, "centre_eV": null, "lower_mark_eV": null, "upper_mark_eV": -1.9}, "La 4f": {"electrons_per_atom": 0.2, "centre_eV": -2.08, "lower_mark_eV": -3.5, "upper_mark_eV": -1.2}, "U 6d": {"electrons_per_atom": 2.3, "centre_eV": null, "lower_mark_eV": null, "upper_mark_eV": -2.2}, "U 5f": {"electrons_per_atom": 2.8, "centre_eV": -0.74, "lower_mark_eV": -2.4, "upper_mark_eV": -0.1}, "S 3p": {"electrons_per_atom": 4.6, "centre_eV": -2.63, "lower_mark_eV": -4.0, "upper_mark_eV": -1.7}}, "shares_within_0.3_eV_of_the_valence_band_top_percent": {"U 5f": 87, "S 3p": 8, "La 5d": 2, "Tl 6p": 1, "La 4f": 1, "the rest": 1}, "shares_within_0.3_eV_of_the_conduction_band_bottom_percent": {"U 5f": 76, "S 3p": 10, "La 5d": 7, "La 4f": 2, "Tl 6p": 2, "the rest": 2}, "shares_of_the_highest_filled_state_percent": {"U 5f": 82, "S 3p": 14, "La 4f": 1, "La 5d": 1, "Tl 6s": 1, "the rest": 1}, "shares_of_the_lowest_empty_state_percent": {"U 5f": 74, "La 5d": 12, "S 3p": 7, "Tl 6p": 3, "La 4f": 2, "the rest": 2}}, "structure": {"cell": {"a": 8.436, "c": 22.074}, "sites": [["Tl", "9d", 0.5, 0, 0.5], ["La", "9e", 0.5, 0, 0], ["U", "3a", 0, 0, 0], ["S", "6c", 0, 0, 0.2641], ["S", "18h", 0.1576, 0.8424, 0.0663]], "relaxed_in": "r²SCAN+rVV10", "starting_structure": "a calculated one from the Alexandria database"}, "ground_state": {"method": "r²SCAN+rVV10", "program": "our DFT code", "energy_above_hull_meV_per_atom": 65, "magnetic_order": "antiferromagnetic"}, "notes_on_the_results": {"notes": ["Part of Tl 6p lies far down, among the s bands, which pull its lower mark down to −12.3 eV, and can pull its centre too, which comes out at −4.46 eV, so neither is given as a value.", "Part of La 5d lies far down, among the s bands, which pull its lower mark down to −12.2 eV, and can pull its centre too, which comes out at −3.94 eV, so neither is given as a value.", "Part of U 6d lies far down, among the s bands, which pull its lower mark down to −12.5 eV, and can pull its centre too, which comes out at −4.76 eV, so neither is given as a value.", "The remaining notes are on the crystal's structure and ground state.", "A distortion to a lower symmetry strains the crystal by up to 0.2%, which is averaged out in the structure that is given.", "The ground state's band edges weren't searched for again with spin–orbit coupling, so its gap with that may be too wide."]}, "run_times": {"this_property": ["Our DFT code, r²SCAN+rVV10 single point with density of states (30 atoms, 48 k-points, 256-point k-mesh for the density of states, spin-polarised): 25 min on 16 vCPUs (Intel Xeon)."]}}